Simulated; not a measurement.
{"formula": "Fe2Co4Zn2C", "space_group": "I4/mmm", "property": "electric field gradients and quadrupole couplings", "method": {"name": "r²SCAN", "program": "dft", "known_error": "In our tests on 74 crystals, none a known magnet or with a U, 83 quadrupole couplings lay typically 10% from the measured ones, but small ones can be far off, and in four salts with nearly degenerate d orbitals Fe's Mössbauer splittings were mostly 1.6 to 3 times too large."}, "notes": ["The gradients are for atoms at rest. Vzz is the tensor's principal value of largest size. A coupling is the size of eQVzz/h, for the isotope's tabulated quadrupole moment Q (Stone, IAEA, INDC(NDS)-0833, 2021).", "The gradients are those of the magnetic state, whose order, uneven filling of the orbitals or slight distortion can give a site a gradient or an asymmetry that the structure's symmetry forbids. Where it makes a site's atoms differ, the largest is given. An NQR line leaves out the hyperfine field of that order, which would split it.", "The remaining notes are on the crystal's structure and ground state.", "r²SCAN puts the magnetic metals Cr, Fe and Co too low in energy beside many of their compounds, so one that has been made can seem unstable, most of all where that element is among its competing phases.", "r²SCAN can give a metal moments that are too large, or that the real one lacks, and can choose the wrong order."], "caution": "Some of these results are doubtful; see the notes after them.", "structure": {"cell": {"a": 5.557, "c": 6.417}, "sites": [["Fe", "4e", 0, 0, 0.2956], ["Co", "8h", 0.2443, 0.2443, 0], ["Zn", "4d", 0, 0.5, 0.25], ["C", "2a", 0, 0, 0]], "relaxed_in": "r²SCAN", "starting_structure": "a calculated one from the Alexandria database"}, "values": {"sites": {"Fe": {"Vzz_1e21_V_per_m2": -5.11, "asymmetry": 0.0}, "Co": {"Vzz_1e21_V_per_m2": 4.37, "asymmetry": 0.18, "Vzz_axis": "along c", "isotope": "59Co", "quadrupole_coupling_size_MHz": 44.3, "highest_NQR_line_MHz": 9.47}, "Zn": {"Vzz_1e21_V_per_m2": -0.14, "asymmetry": 0.0, "isotope": "67Zn", "quadrupole_coupling_size_MHz": 0.416, "highest_NQR_line_MHz": 0.125}, "C": {"Vzz_1e21_V_per_m2": -0.2, "asymmetry": 0.0}}}, "ground_state": {"method": "r²SCAN", "program": "dft", "energy_above_hull_meV_per_atom": 147, "magnetic_order": "ferromagnetic"}, "notes_on_the_results": {"notes": ["By Löwdin's projections, Co's d orbitals hold 7.90 electrons, and dxy + dx²−y² − (dxz + dyz)/2 − dz² is +0.01, with z along the axis of Vzz. These counts move charge from anions to cations, so they compare only between sites with like neighbours, and to about 0.03 electron. A positive imbalance makes Vzz more positive, but uneven p orbitals, which aren't counted, often outweigh it.", "At Fe, Zn and C, a coarser mesh of k-points may change the gradient by up to a quarter, or by 0.04 × 10²¹ V/m² where it is small."]}, "run_times": {"this_property": ["r²SCAN single point with electric field gradients, 2 runs (9 atoms, spin-polarised): 27 s (2,000 k-points) and 57 s (16×16×16 k-mesh) on 16 vCPUs (AMD EPYC).", "r²SCAN single point (9 atoms, 10×10×10 k-mesh, spin-polarised): 69 s on 4 vCPUs (AMD EPYC).", "Together these used 27 vCPU-minutes."]}}